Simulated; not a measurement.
{"formula": "Mn(AsF6)2", "space_group": "P-1", "property": "Bader charges", "method": {"name": "r²SCAN+U+rVV10 (U = 1.7 eV on Mn), with Bader's analysis of the density", "program": "our DFT code", "known_error": "In our tests on over 100 crystals, our DFT code's and VASP's mean charges of an element differed by 0.01 e in the median, and by about 0.3 e at most, in perchlorates, where our DFT code's match a calculation with all the electrons."}, "notes": ["Sites are numbered by element in the order of the structure's list, and are given only where an element's atoms differ by 0.05 e or more.", "A Bader charge is not an oxidation state: in a salt it's usually smaller, and in an alloy it also counts how the atoms share the space.", "Our own script averages the atoms' charges, and gives any maximum of the density on a bond between two like atoms of a non-metal or metalloid to those atoms.", "The remaining notes are on the crystal's structure and ground state.", "In our tests on five chlorides and bromides, the gap in r²SCAN with a U was up to 1.5 eV too narrow. We have tested no fluoride, whose gap may be several eV too narrow.", "r²SCAN+U+rVV10 can choose the wrong magnetic order, or give one to a crystal that really has none."], "values": {"mean_charges_e": {"Mn": 1.72, "As": 3.26, "F": -0.69}, "charges_of_unlike_sites_e": {"F1": -0.65, "F2": -0.72, "F3": -0.71, "F4": -0.66, "F5": -0.66, "F6": -0.73}, "mean_basin_volumes_Å3": {"Mn": 10.0, "As": 5.1, "F": 13.6}}, "structure": {"cell": {"a": 4.878, "b": 5.328, "c": 8.355, "alpha": 74.46, "beta": 90.01, "gamma": 62.47}, "sites": [["Mn", "1a", 0, 0, 0], ["As", "2i", 0.2532, 0.5111, 0.7355], ["F", "2i", -0.0179, 0.7287, 0.5638], ["F", "2i", -0.0009, 0.7194, 0.8615], ["F", "2i", 0.0724, 0.2804, 0.7907], ["F", "2i", 0.4289, 0.7271, 0.714], ["F", "2i", 0.4888, 0.7264, 0.3593], ["F", "2i", 0.4906, 0.7249, 0.067]], "relaxed_in": "r²SCAN+U+rVV10 (U = 1.7 eV on Mn)", "starting_structure": "a guess, made by putting other elements into another crystal's structure, and relaxing or resizing it with learned potentials"}, "ground_state": {"method": "r²SCAN+U+rVV10", "program": "our DFT code", "energy_above_hull_meV_per_atom": 0, "magnetic_order": "antiferromagnetic"}, "run_times": {"this_property": ["Our DFT code, r²SCAN+U+rVV10 single point with Bader charges (30 atoms, 128 k-points, spin-polarised): 72 s on 16 vCPUs (Intel Xeon)."]}}